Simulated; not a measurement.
{"formula": "K3TlPo2", "space_group": "Ibam", "property": "electric field gradients and quadrupole couplings", "method": {"name": "r²SCAN+rVV10", "program": "dft", "known_error": "In our tests on 74 crystals, 83 quadrupole couplings of various elements lay typically 10% from the measured ones, and within 25% four times in five, though small ones can be far off."}, "notes": ["The gradients are for atoms at rest. Vzz is the tensor's principal value of largest size. A coupling is the size of eQVzz/h, for the isotope's tabulated quadrupole moment Q (Stone, IAEA, INDC(NDS)-0833, 2021). A site's number counts its element's sites in the structure's order.", "Spin–orbit coupling is left out, which can move the gradients at and beside Tl and Po. In our tests it moved some heavy elements' by next to nothing, and Bi's in Bi₂Se₃ by over half.", "We haven't compared a gradient at Tl and Po with measurement, so the known error doesn't cover it.", "The remaining notes are on the crystal's structure and ground state.", "Nearly all the compounds of Po from which the hull is built are copies of like elements' compounds, so a missing competing phase is likelier than usual.", "Without spin–orbit coupling, the gap in r²SCAN+rVV10 of a compound of Pb, Bi or Po can be far wider than the real one, as it is in PbTe and Bi₂Te₃.", "With spin–orbit coupling a gap in r²SCAN+rVV10 is usually too narrow, so it needn't be nearer the real one than the gap without."], "structure": {"cell": {"a": 7.345, "b": 18.279, "c": 7.392}, "sites": [["K", "4a", 0, 0, 0.25], ["K", "8j", 0.2378, 0.3219, 0], ["Tl", "4b", 0.5, 0, 0.25], ["Po", "8j", 0.251, 0.1266, 0]], "relaxed_in": "r²SCAN+rVV10", "starting_structure": "a guess, made by putting other elements into another crystal's structure, with its cell estimated from like compounds, by learned potentials and a fit to DFT's volumes"}, "values": {"sites": {"K1": {"Vzz_1e21_V_per_m2": -1.57, "asymmetry": 0.79, "Vzz_axis": "along b", "isotope": "39K", "quadrupole_coupling_size_MHz": 2.29, "highest_NQR_line_MHz": 1.26}, "K2": {"Vzz_1e21_V_per_m2": 0.84, "asymmetry": 0.22, "Vzz_axis": "at 14° to its shortest bond (to Po)", "isotope": "39K", "quadrupole_coupling_size_MHz": 1.23, "highest_NQR_line_MHz": 0.62}, "Tl": {"Vzz_1e21_V_per_m2": -6.08, "asymmetry": 0.51}, "Po": {"Vzz_1e21_V_per_m2": 25.3, "asymmetry": 0.74}}}, "ground_state": {"method": "r²SCAN+rVV10", "program": "dft", "energy_above_hull_meV_per_atom": 30, "magnetic_order": "none"}, "run_times": {"this_property": ["r²SCAN+rVV10 single point with electric field gradients (12 atoms, 75 k-points): 55 s on 4 vCPUs (Intel Xeon)."]}}